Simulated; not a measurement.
{"formula": "HfVF6", "space_group": "Fm-3m", "property": "lattice thermal conductivity", "of": {"temperature_K": 600}, "method": {"name": "the phonons' Boltzmann equation by relaxation times, with three-phonon and isotope scattering but none by spins, and wave-like tunnelling between branches, on forces from r²SCAN+U", "program": "The DFT code and phono3py 4.13, with our own scripts for the force constants", "known_error": "In our tests near 300 K, some in PBEsol, crystals that were too anharmonic for this method or had imaginary modes came out at 0.3 to 4 times the measured value."}, "notes": ["Wavevectors q are in the reciprocal axes of the conventional cell.", "The values leave out spin–orbit coupling.", "The remaining notes are on the crystal's structure and ground state.", "In our tests on five chlorides and bromides, the gap in r²SCAN with a U was up to 1.5 eV too narrow. We have tested no fluoride, whose gap may be several eV too narrow.", "r²SCAN+U can choose the wrong magnetic order, or give one to a crystal that really has none."], "caution": "Some of these results are doubtful; see the notes after them.", "structure": {"cell": {"a": 8.143}, "sites": [["Hf", "4a", 0, 0, 0], ["V", "4b", 0.5, 0.5, 0.5], ["F", "24e", 0.2456, 0, 0]], "relaxed_in": "r²SCAN+U (U = 1 eV on V)", "starting_structure": "a measured one from the Crystallography Open Database"}, "values": {"conductivity_W_per_m_K": null}, "ground_state": {"method": "r²SCAN+U", "program": "dft", "energy_above_hull_meV_per_atom": 0, "magnetic_order": "antiferromagnetic"}, "notes_on_the_results": {"notes": ["The conductivity isn't settled, since the fitted force constants give imaginary phonons, among them one of 15i cm⁻¹ at q = (1/2, 0, 0) (in the Brillouin zone of Fm-3m), moving the atoms mostly across the wavevector, with 100% of its kinetic energy on F, so the crystal may be unstable at 0 K in this method, though the error from the fit or the k-points can be as large in a soft mode.", "With the imaginary modes simply left out, phono3py gives 1.4 W/(m K) at 600 K, as a mean over directions. That is by relaxation times and tunnelling, and without four-phonon scattering. It may be far off, and counts as no value. In our test in DFT, five real crystals with modes of up to 110i cm⁻¹ came out at 0.3 to 1.9 times their measured conductivities.", "The forces are those of the antiferromagnetic state that was calculated, at 0 K. Its spins then have less symmetry than the crystal, so the fit averages the force constants over their domains, and misses the harmonic forces by 1.3%. Heat that the spins carry is left out, and so is their scattering of phonons. That scattering would lower the lattice's part, above all where the spins are disordered. In our test at 300 K, MnF₂, MnO and MnTe, and NiO and Fe₂O₃ with a U, came out at 0.7 to 1.4 times their measured conductivities, but Cr₂O₃ at 3.4 times.", "Its harmonic spectrum, by frozen waves, leaves it unsettled whether any mode is imaginary. The lowest came out at 15i cm⁻¹ at Γ."]}, "run_times": {"this_property": ["Drawing of randomly displaced supercells: 1 s on 4 vCPUs (AMD EPYC).", "r²SCAN+U single point, 36 runs (spin-polarised): from 15 s (48 atoms, 6 k-points) to 97 s (80 atoms, 2×2×2 k-mesh) on 16 vCPUs (AMD EPYC), summing to 19 min.", "PBEsol+U single point, 2 runs (16 atoms, spin-polarised): 9 s (36 k-points) and 14 s (150 k-points) on 4 vCPUs (AMD EPYC).", "PBEsol+U relaxation (16 atoms, 36 k-points, spin-polarised, 4 steps): 12 s on 4 vCPUs (AMD EPYC).", "PBEsol+U single point with band energies, 2 runs (16 atoms, 150 k-points, spin-polarised): 9 s (bands at 56 k-points) and 10 s (bands at 65 k-points) on 16 vCPUs (AMD EPYC).", "PBEsol+U DFPT permittivity and Born charges with their ground state (16 atoms, 36 k-points, spin-polarised): 78 s on 16 vCPUs (AMD EPYC).", "phono3py, harmonic phonons, after a fit of force constants to given forces (8 atoms, 1,331 q-points): 13 s on 16 vCPUs (AMD EPYC).", "phono3py, phonon Boltzmann transport by relaxation times with three-phonon scattering, after a fit of force constants to given forces (8 atoms, 1,331 q-points): 44 s on 16 vCPUs (AMD EPYC).", "Together these used 5.9 vCPU-hours."]}}